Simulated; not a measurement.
{"formula": "ScFeP", "space_group": "P-62m", "property": "magnetic moments under pressure", "method": {"name": "r²SCAN, from cells of slightly less and more volume with the shape and atoms relaxed, at 0 K", "program": "dft", "known_error": "In our tests of r²SCAN on three strongly magnetic metals, the net moment's fall with pressure was within 12% of the measured one in two of them, but three times too small in YFe₂, and in 29 crystals whose d ln m/d ln V was 1 or more, another meta-GGA found no magnetic order in half, and typically differed by a factor of two in the rest."}, "notes": ["The remaining notes are on the crystal's structure and ground state.", "r²SCAN puts the magnetic metals Cr, Fe and Co too low in energy beside many of their compounds, so one that has been made can seem unstable, most of all where that element is among its competing phases.", "A non-collinear magnetic order, of which none was calculated, may be lower.", "r²SCAN can give a metal moments that are too large, or that the real one lacks, and can choose the wrong order."], "caution": "The crystal's structure or ground state is in some doubt; see the notes after the results.", "structure": {"cell": {"a": 6.441, "c": 3.543}, "sites": [["Sc", "3f", 0.4079, 0, 0], ["Fe", "3g", 0.7563, 0, 0.5], ["P", "1a", 0, 0, 0], ["P", "2d", "1/3", "2/3", 0.5]], "relaxed_in": "r²SCAN", "starting_structure": "a calculated one from the Alexandria database"}, "values": {"log_moment_slope_with_log_volume": 2.34, "hydrostatic_bulk_modulus_GPa": 128}, "ground_state": {"method": "r²SCAN", "program": "dft", "energy_above_hull_meV_per_atom": 106, "magnetic_order": "ferrimagnetic"}, "notes_on_the_results": {"notes": ["With 2% less and more volume (steps of 0.02 in ln V), and the shape and atoms relaxed, in the same magnetic order, the pressure changes by +2.68 and −2.45 GPa, which is a bulk modulus of 128 GPa. Each 1% of volume changes a by 0.33% and c by 0.34%.", "The integral of the spin density's size, which is 0.79 μB per atom, changes by −4.75% when squeezed and by +4.59% when stretched, so d ln m/d ln V is 2.34. The net moment changes by −0.019 and +0.018 μB per formula unit.", "The remaining notes are on the crystal's structure and ground state.", "Another structure of this formula, one built by analogy with a form of ScNiP, in space group Pnma, lies 44 meV per atom below the crystal.", "In its magnetic order, a distortion shifts atoms by up to 0.01 Å, which is averaged out in the structure that is given."]}, "run_times": {"this_property": ["r²SCAN relaxation in a fixed cell, 6 runs (9 atoms, 720 k-points, spin-polarised): from 29 s (1 step) to 40 s (4 steps) on 16 vCPUs (AMD EPYC), summing to 3.3 min."]}}